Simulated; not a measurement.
{"series": "A free film of polar orthorhombic (Pca2₁) Hf0.5Zr0.5O2 with (001) faces, 4 layers of cations thick, at its crystal's own lattice", "what_changes": "what cancels the polarisation's bound charge", "about": "These values are gathered from the members' own records, and the series may have further members that aren't given here. A pair of members is compared in the methods that have both. The methods disagree on it if two put it in opposite orders, each by more than any stated margin, and it's otherwise too close to tell if one is within that margin. Signs are counted likewise. A percentage is null where the mean size is within the margin. Agreement between methods doesn't show that they're right.", "quantities": [{"quantity": "the film's gap, in eV", "methods_and_checks": [{"for": ["nothing"], "about": "Single points, in VASP unless another code is named, on r²SCAN+rVV10 structures that the learned potential PET-MAD searched, at 0 K with static nuclei. One-shot HSE06 is HSE06's energy and levels on r²SCAN+rVV10's orbitals, without self-consistency. The crystals' ionisation energies in HSE06, one-shot or self-consistent, against 9 from photoemission on oxides and GaN: 7% off on average (our mark is 10%), and 3 are too large in size; the changes between them are 71% off (mark 50%), and 24 of 27 go the right way. This missed our marks. A search with twice the effort, from another seed, found a lower form, by over 0.02 J/m², in 0 of 40 bare films that keep their phase. The largest gain was 0.00 J/m², or 0% of their mean surface energy. The records give the forms so found, but a film with no such start may have missed as much. One-shot gaps are wider than self-consistent ones by 10% in TiO2, 32% in CeO2, and within 5% of them in our other compounds that had both."}, {"for": ["1 × (F⁻ added on the polarisation's positive face and O replaced by F on its negative one)"], "about": "Single points, in VASP unless another code is named, on r²SCAN+rVV10 structures that the learned potential PET-MAD searched, at 0 K with static nuclei. One-shot HSE06 is HSE06's energy and levels on r²SCAN+rVV10's orbitals, without self-consistency. The crystals' ionisation energies in HSE06, one-shot or self-consistent, against 9 from photoemission on oxides and GaN: 7% off on average (our mark is 10%), and 3 are too large in size; the changes between them are 71% off (mark 50%), and 24 of 27 go the right way. This missed our marks. A search with twice the effort, from another seed, found a lower form, by over 0.02 J/m², in 3 of 34 films with an ending or moved ions that keep their phase. The largest gain was 0.09 J/m², or 8% of their mean surface energy. The records give the forms so found, but a film with no such start may have missed as much. One-shot gaps are wider than self-consistent ones by 10% in TiO2, 32% in CeO2, and within 5% of them in our other compounds that had both."}, {"for": ["1 × (OH⁻ added on the polarisation's positive face and H⁺ added on its negative one)"], "about": "Single points, in VASP unless another code is named, on r²SCAN+rVV10 structures that the learned potential PET-MAD searched, at 0 K with static nuclei. One-shot HSE06 is HSE06's energy and levels on r²SCAN+rVV10's orbitals, without self-consistency. The crystals' ionisation energies in HSE06, one-shot or self-consistent, against 9 from photoemission on oxides and GaN: 7% off on average (our mark is 10%), and 3 are too large in size; the changes between them are 71% off (mark 50%), and 24 of 27 go the right way. This missed our marks. A search with twice the effort, from another seed, found a lower form, by over 0.02 J/m², in 3 of 34 films with an ending or moved ions that keep their phase. The largest gain was 0.09 J/m², or 8% of their mean surface energy. The records give the forms so found, but a film with no such start may have missed as much. With hydrogen on the faces, the levels depend on which of several nearly tied arrangements is lowest. In 33 of our first 94 watered films with several forms, those within 0.1 eV of each other differed by over 0.5 eV in the vacuum's step, and by up to 1.9 eV, or 30% of an ionisation energy. One-shot gaps are wider than self-consistent ones by 10% in TiO2, 32% in CeO2, and within 5% of them in our other compounds that had both."}], "members": [{"member": "nothing", "note": "It has left its phase, as it was cut.", "r²SCAN+rVV10": 4.13, "one-shot HSE06": 5.34, "HSE06": 5.22}, {"member": "1 × (F⁻ added on the polarisation's positive face and O replaced by F on its negative one)", "r²SCAN+rVV10": 3.69, "one-shot HSE06": 4.94, "HSE06": 4.85}, {"member": "1 × (OH⁻ added on the polarisation's positive face and H⁺ added on its negative one)", "r²SCAN+rVV10": 3.73, "one-shot HSE06": 5.0, "HSE06": 4.92}], "agreement": {"margin": 0.05, "all methods": {"on_each_member's_sign": {"agree": 3, "disagree": 0}, "on_each_pair's_order": {"agree": 2, "disagree": 0, "too_close_to_tell": 1}}, "one-shot HSE06 against r²SCAN+rVV10": {"on_each_member's_sign": {"agree": 3, "disagree": 0}, "on_each_pair's_order": {"agree": 2, "disagree": 0, "too_close_to_tell": 1}, "mean_difference": 1.24, "mean_absolute_difference_as_percent_of_the_mean_size": 32.3, "mean_absolute_difference_in_changes_between_members_as_percent_of_their_mean_size": 13.6}, "HSE06 against r²SCAN+rVV10": {"on_each_member's_sign": {"agree": 3, "disagree": 0}, "on_each_pair's_order": {"agree": 2, "disagree": 0, "too_close_to_tell": 1}, "mean_difference": 1.15, "mean_absolute_difference_as_percent_of_the_mean_size": 29.8, "mean_absolute_difference_in_changes_between_members_as_percent_of_their_mean_size": 22.7}}}, {"quantity": "the crystal's ionisation energy through the film's faces, as their mean, in eV", "methods_and_checks": [{"for": ["nothing"], "about": "Single points, in VASP unless another code is named, on r²SCAN+rVV10 structures that the learned potential PET-MAD searched, at 0 K with static nuclei. One-shot HSE06 is HSE06's energy and levels on r²SCAN+rVV10's orbitals, without self-consistency. The crystals' ionisation energies in HSE06, one-shot or self-consistent, against 9 from photoemission on oxides and GaN: 7% off on average (our mark is 10%), and 3 are too large in size; the changes between them are 71% off (mark 50%), and 24 of 27 go the right way. This missed our marks. A search with twice the effort, from another seed, found a lower form, by over 0.02 J/m², in 0 of 40 bare films that keep their phase. The largest gain was 0.00 J/m², or 0% of their mean surface energy. The records give the forms so found, but a film with no such start may have missed as much. One-shot gaps are wider than self-consistent ones by 10% in TiO2, 32% in CeO2, and within 5% of them in our other compounds that had both."}, {"for": ["1 × (F⁻ added on the polarisation's positive face and O replaced by F on its negative one)"], "about": "Single points, in VASP unless another code is named, on r²SCAN+rVV10 structures that the learned potential PET-MAD searched, at 0 K with static nuclei. One-shot HSE06 is HSE06's energy and levels on r²SCAN+rVV10's orbitals, without self-consistency. The crystals' ionisation energies in HSE06, one-shot or self-consistent, against 9 from photoemission on oxides and GaN: 7% off on average (our mark is 10%), and 3 are too large in size; the changes between them are 71% off (mark 50%), and 24 of 27 go the right way. This missed our marks. A search with twice the effort, from another seed, found a lower form, by over 0.02 J/m², in 3 of 34 films with an ending or moved ions that keep their phase. The largest gain was 0.09 J/m², or 8% of their mean surface energy. The records give the forms so found, but a film with no such start may have missed as much. One-shot gaps are wider than self-consistent ones by 10% in TiO2, 32% in CeO2, and within 5% of them in our other compounds that had both."}, {"for": ["1 × (OH⁻ added on the polarisation's positive face and H⁺ added on its negative one)"], "about": "Single points, in VASP unless another code is named, on r²SCAN+rVV10 structures that the learned potential PET-MAD searched, at 0 K with static nuclei. One-shot HSE06 is HSE06's energy and levels on r²SCAN+rVV10's orbitals, without self-consistency. The crystals' ionisation energies in HSE06, one-shot or self-consistent, against 9 from photoemission on oxides and GaN: 7% off on average (our mark is 10%), and 3 are too large in size; the changes between them are 71% off (mark 50%), and 24 of 27 go the right way. This missed our marks. A search with twice the effort, from another seed, found a lower form, by over 0.02 J/m², in 3 of 34 films with an ending or moved ions that keep their phase. The largest gain was 0.09 J/m², or 8% of their mean surface energy. The records give the forms so found, but a film with no such start may have missed as much. With hydrogen on the faces, the levels depend on which of several nearly tied arrangements is lowest. In 33 of our first 94 watered films with several forms, those within 0.1 eV of each other differed by over 0.5 eV in the vacuum's step, and by up to 1.9 eV, or 30% of an ionisation energy. One-shot gaps are wider than self-consistent ones by 10% in TiO2, 32% in CeO2, and within 5% of them in our other compounds that had both."}], "members": [{"member": "nothing", "note": "It has left its phase, as it was cut."}, {"member": "1 × (F⁻ added on the polarisation's positive face and O replaced by F on its negative one)", "r²SCAN+rVV10": 7.44, "one-shot HSE06": 8.19, "HSE06": 8.17}, {"member": "1 × (OH⁻ added on the polarisation's positive face and H⁺ added on its negative one)", "r²SCAN+rVV10": 6.93, "one-shot HSE06": 7.68, "HSE06": 7.64}], "agreement": {"margin": 0.05, "all methods": {"on_each_member's_sign": {"agree": 2, "disagree": 0}, "on_each_pair's_order": {"agree": 1, "disagree": 0}}, "one-shot HSE06 against r²SCAN+rVV10": {"on_each_member's_sign": {"agree": 2, "disagree": 0}, "on_each_pair's_order": {"agree": 1, "disagree": 0}, "mean_difference": 0.75, "mean_absolute_difference_as_percent_of_the_mean_size": 10.4, "mean_absolute_difference_in_changes_between_members_as_percent_of_their_mean_size": 0.0}, "HSE06 against r²SCAN+rVV10": {"on_each_member's_sign": {"agree": 2, "disagree": 0}, "on_each_pair's_order": {"agree": 1, "disagree": 0}, "mean_difference": 0.72, "mean_absolute_difference_as_percent_of_the_mean_size": 10.0, "mean_absolute_difference_in_changes_between_members_as_percent_of_their_mean_size": 3.9}}}, {"quantity": "the mean surface stress, in N/m", "methods_and_checks": [{"for": ["nothing"], "about": "Single points, in VASP unless another code is named, on r²SCAN+rVV10 structures that the learned potential PET-MAD searched, at 0 K with static nuclei. One-shot HSE06 is HSE06's energy and levels on r²SCAN+rVV10's orbitals, without self-consistency. It hasn't been checked against measurements. A search with twice the effort, from another seed, found a lower form, by over 0.02 J/m², in 0 of 40 bare films that keep their phase. The largest gain was 0.00 J/m², or 0% of their mean surface energy. The records give the forms so found, but a film with no such start may have missed as much."}, {"for": ["1 × (F⁻ added on the polarisation's positive face and O replaced by F on its negative one)", "1 × (OH⁻ added on the polarisation's positive face and H⁺ added on its negative one)"], "about": "Single points, in VASP unless another code is named, on r²SCAN+rVV10 structures that the learned potential PET-MAD searched, at 0 K with static nuclei. One-shot HSE06 is HSE06's energy and levels on r²SCAN+rVV10's orbitals, without self-consistency. It hasn't been checked against measurements. A search with twice the effort, from another seed, found a lower form, by over 0.02 J/m², in 3 of 34 films with an ending or moved ions that keep their phase. The largest gain was 0.09 J/m², or 8% of their mean surface energy. The records give the forms so found, but a film with no such start may have missed as much."}], "members": [{"member": "nothing", "note": "It has left its phase, as it was cut."}, {"member": "1 × (F⁻ added on the polarisation's positive face and O replaced by F on its negative one)", "r²SCAN+rVV10": 0.46}, {"member": "1 × (OH⁻ added on the polarisation's positive face and H⁺ added on its negative one)", "r²SCAN+rVV10": 0.6}]}, {"quantity": "the vacuum's level beside the polarisation's negative face, over that beside its positive one, in eV", "methods_and_checks": [{"for": ["nothing"], "about": "Single points, in VASP unless another code is named, on r²SCAN+rVV10 structures that the learned potential PET-MAD searched, at 0 K with static nuclei. One-shot HSE06 is HSE06's energy and levels on r²SCAN+rVV10's orbitals, without self-consistency. It hasn't been checked against measurements. A search with twice the effort, from another seed, found a lower form, by over 0.02 J/m², in 0 of 40 bare films that keep their phase. The largest gain was 0.00 J/m², or 0% of their mean surface energy. The records give the forms so found, but a film with no such start may have missed as much."}, {"for": ["1 × (F⁻ added on the polarisation's positive face and O replaced by F on its negative one)"], "about": "Single points, in VASP unless another code is named, on r²SCAN+rVV10 structures that the learned potential PET-MAD searched, at 0 K with static nuclei. One-shot HSE06 is HSE06's energy and levels on r²SCAN+rVV10's orbitals, without self-consistency. It hasn't been checked against measurements. A search with twice the effort, from another seed, found a lower form, by over 0.02 J/m², in 3 of 34 films with an ending or moved ions that keep their phase. The largest gain was 0.09 J/m², or 8% of their mean surface energy. The records give the forms so found, but a film with no such start may have missed as much."}, {"for": ["1 × (OH⁻ added on the polarisation's positive face and H⁺ added on its negative one)"], "about": "Single points, in VASP unless another code is named, on r²SCAN+rVV10 structures that the learned potential PET-MAD searched, at 0 K with static nuclei. One-shot HSE06 is HSE06's energy and levels on r²SCAN+rVV10's orbitals, without self-consistency. It hasn't been checked against measurements. A search with twice the effort, from another seed, found a lower form, by over 0.02 J/m², in 3 of 34 films with an ending or moved ions that keep their phase. The largest gain was 0.09 J/m², or 8% of their mean surface energy. The records give the forms so found, but a film with no such start may have missed as much. With hydrogen on the faces, the levels depend on which of several nearly tied arrangements is lowest. In 33 of our first 94 watered films with several forms, those within 0.1 eV of each other differed by over 0.5 eV in the vacuum's step, and by up to 1.9 eV, or 30% of an ionisation energy."}], "members": [{"member": "nothing", "note": "It has left its phase, as it was cut.", "r²SCAN+rVV10": 0.0, "r²SCAN": 0.0, "PBEsol": 0.0, "LDA": 0.0}, {"member": "1 × (F⁻ added on the polarisation's positive face and O replaced by F on its negative one)", "r²SCAN+rVV10": 1.02, "r²SCAN": 1.02, "PBEsol": 0.95, "LDA": 0.96}, {"member": "1 × (OH⁻ added on the polarisation's positive face and H⁺ added on its negative one)", "r²SCAN+rVV10": -0.05, "r²SCAN": -0.05, "PBEsol": -0.09, "LDA": -0.1}], "agreement": {"margin": 0.05, "all methods": {"on_each_member's_sign": {"agree": 1, "disagree": 0, "too_close_to_tell": 2}, "on_each_pair's_order": {"agree": 2, "disagree": 0, "too_close_to_tell": 1}}, "r²SCAN against r²SCAN+rVV10": {"on_each_member's_sign": {"agree": 1, "disagree": 0, "too_close_to_tell": 2}, "on_each_pair's_order": {"agree": 2, "disagree": 0, "too_close_to_tell": 1}, "mean_difference": 0.0, "mean_absolute_difference_as_percent_of_the_mean_size": 0.0, "mean_absolute_difference_in_changes_between_members_as_percent_of_their_mean_size": 0.0}, "PBEsol against r²SCAN+rVV10": {"on_each_member's_sign": {"agree": 1, "disagree": 0, "too_close_to_tell": 2}, "on_each_pair's_order": {"agree": 2, "disagree": 0, "too_close_to_tell": 1}, "mean_difference": -0.0367, "mean_absolute_difference_as_percent_of_the_mean_size": 10.3, "mean_absolute_difference_in_changes_between_members_as_percent_of_their_mean_size": 6.5}, "LDA against r²SCAN+rVV10": {"on_each_member's_sign": {"agree": 1, "disagree": 0, "too_close_to_tell": 2}, "on_each_pair's_order": {"agree": 2, "disagree": 0, "too_close_to_tell": 1}, "mean_difference": -0.0367, "mean_absolute_difference_as_percent_of_the_mean_size": 10.3, "mean_absolute_difference_in_changes_between_members_as_percent_of_their_mean_size": 5.6}}}, {"quantity": "the polar shift in the film's middle, as a percentage of the crystal's", "methods_and_checks": [{"for": ["nothing"], "about": "Single points, in VASP unless another code is named, on r²SCAN+rVV10 structures that the learned potential PET-MAD searched, at 0 K with static nuclei. One-shot HSE06 is HSE06's energy and levels on r²SCAN+rVV10's orbitals, without self-consistency. It hasn't been checked against measurements. A search with twice the effort, from another seed, found a lower form, by over 0.02 J/m², in 0 of 40 bare films that keep their phase. The largest gain was 0.00 J/m², or 0% of their mean surface energy. The records give the forms so found, but a film with no such start may have missed as much."}, {"for": ["1 × (F⁻ added on the polarisation's positive face and O replaced by F on its negative one)"], "about": "Single points, in VASP unless another code is named, on r²SCAN+rVV10 structures that the learned potential PET-MAD searched, at 0 K with static nuclei. One-shot HSE06 is HSE06's energy and levels on r²SCAN+rVV10's orbitals, without self-consistency. It hasn't been checked against measurements. A search with twice the effort, from another seed, found a lower form, by over 0.02 J/m², in 3 of 34 films with an ending or moved ions that keep their phase. The largest gain was 0.09 J/m², or 8% of their mean surface energy. The records give the forms so found, but a film with no such start may have missed as much."}, {"for": ["1 × (OH⁻ added on the polarisation's positive face and H⁺ added on its negative one)"], "about": "Single points, in VASP unless another code is named, on r²SCAN+rVV10 structures that the learned potential PET-MAD searched, at 0 K with static nuclei. One-shot HSE06 is HSE06's energy and levels on r²SCAN+rVV10's orbitals, without self-consistency. It hasn't been checked against measurements. A search with twice the effort, from another seed, found a lower form, by over 0.02 J/m², in 3 of 34 films with an ending or moved ions that keep their phase. The largest gain was 0.09 J/m², or 8% of their mean surface energy. The records give the forms so found, but a film with no such start may have missed as much. With hydrogen on the faces, the levels depend on which of several nearly tied arrangements is lowest. In 33 of our first 94 watered films with several forms, those within 0.1 eV of each other differed by over 0.5 eV in the vacuum's step, and by up to 1.9 eV, or 30% of an ionisation energy."}], "members": [{"member": "nothing", "note": "It has left its phase, as it was cut."}, {"member": "1 × (F⁻ added on the polarisation's positive face and O replaced by F on its negative one)", "r²SCAN+rVV10": 115.0}, {"member": "1 × (OH⁻ added on the polarisation's positive face and H⁺ added on its negative one)", "r²SCAN+rVV10": 113.0}]}]}